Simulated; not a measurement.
{"material": "amorphous SiO₂/largely crystalline HfO₂ with an oxide layer of 75% Th and 25% B", "family": "dipole layers between amorphous silica and largely crystalline hafnia", "design": {"dopant": "B", "codopant": "Th", "share": 75}, "added_cations_1e14_per_cm2": {"B": 1.81, "Th": 5.44}, "method": "Learned potentials made this structure. NEP89 quenched the two films, and PET-MAD relaxed them, and then, with every mass set to 25 u, melted the middle of the stack at 5000 K, held it at 3200 K for 4.5 ps, cooled it to 1400 K in 9 ps and then to 100 K, and relaxed it. r²SCAN at 500 eV (PAW, Γ point, dipole correction) then relaxed it for up to 12 steps, towards 0.12 eV/Å. Atoms tagged 0 stayed where the potentials put them, and those tagged 2 moved as one body. The undoped stacks' and crystalline oxides' values were calculated beforehand in the DFT code, with the same PAW files. A threshold shift is the vacuum step of a blank, which is the same stack with a layer of HfO₂, less this stack's.", "check_against_measurements": "This method missed its check: for six elements, differences between mean shifts were 0.32 V off, where 0.25 was allowed and predicting no change gives 0.44. That supports a large change's direction, and not its size. The other quantities are unchecked. No measured shift was compared for B. No measured shift was compared for Th.", "limits": "There is no silicon channel, gate metal or fixed charge, and the layer was put at the interface by hand. The potentials have no explicit long-range electrostatics. PET-MAD's energies favour large dipoles more than r²SCAN's do, so it probably exaggerates differences between layers. The slab's free faces can set its gap. The melt's height is fixed by an assumed volume for each oxide, which the added thickness mostly repeats.", "note": "This is one small glass. Its step scatters from glass to glass by 0.6 to 1.2 V, depending on the layer, so only the mean of many is a prediction. A state's shares are as the DFT code divides it among the atoms, and another division would give other shares.", "zero_of_the_shifts": "The blank only adds HfO₂ to HfO₂, which should shift nothing, yet its vacuum step lies 0.26 ± 0.05 V from that of the stack with no layer, for an unknown cause. So the zero of these shifts is unsure by about that much, and those from the blank were mostly more negative than the measured ones.", "threshold_shift_of_all_cells_V": {"mean": -0.376, "standard_error": 0.064, "cells": 128, "mean_from_the_stack_with_no_layer": -0.111}, "r2SCAN": {"vacuum_step_hafnia_less_silica_eV": -2.125, "slab_gap_eV": 4.189, "highest_filled_state_shares": {"Si": 0.03, "O": 0.93, "Hf": 0.0, "B": 0.0, "Th": 0.04}, "lowest_empty_state_shares": {"Si": 0.0, "O": 0.39, "Hf": 0.61, "B": 0.0, "Th": 0.0}, "threshold_shift_V": -0.18, "largest_force_left_eV_per_angstrom": 0.345, "dopants": {"B": {"effective_coordination_number": 2.98, "oxygen_bond_angstrom": 1.379, "share_of_its_oxygens_on_Si": 0.0, "share_of_its_oxygens_on_Hf": 1.0}, "Th": {"effective_coordination_number": 5.73, "oxygen_bond_angstrom": 2.326, "share_of_its_oxygens_on_Si": 0.42, "share_of_its_oxygens_on_Hf": 0.7}}, "Si_O_Si_bridges": 39, "oxygens_on_one_Si": 18, "O_O_bonds": 0}, "structure_from_the_learned_potentials": {"cell_angstrom": [10.5, 10.5, 30.0], "elements": "Si O Si Si Si O O Si O O Si O O O O O Si O Si O O O O Si O Si Si O O O O Si O O O Si Si Si O O O Si Si Si Si O Si O O O O O O Si O O Si O O O O O O O O O Si O O Si O O Hf Hf O O O O Hf O Hf O O O O O O O Hf O O O O Hf Hf O O O Hf Hf O O Hf Hf O O O Hf O O O O O O O Hf Hf O Hf O O O O O O O O Hf O Hf O Hf Hf O O Hf O Hf O Hf O Hf Hf O B O O O O O Th B O Th O Th Th O O Th Th O O O O O O", "tags": "00010100000110000111010101100011010000111011011010101100001101001110101121222121112211121121222212212221221122112221221111221112121121122122111111111111111111111111111", "positions_angstrom": [[4.517, 4.554, 6.418], [3.075, 4.313, 7.112], [4.161, 9.939, 6.435], [6.025, 7.682, 13.541], [8.043, 7.101, 6.501], [4.288, 0.761, 10.486], [4.951, 3.144, 5.762], [3.866, 0.668, 8.916], [1.1, 3.578, 8.778], [8.564, 9.489, 8.867], [5.426, 1.963, 6.779], [10.23, 0.425, 10.608], [9.947, 3.736, 15.678], [9.339, 2.092, 8.506], [1.422, 2.11, 6.671], [8.844, 5.83, 5.904], [1.598, 0.598, 7.252], [7.133, 8.819, 13.528], [3.616, 1.006, 11.956], [4.35, 0.16, 13.13], [9.036, 8.365, 6.563], [5.342, 4.601, 11.799], [6.899, 2.22, 7.344], [4.928, 3.495, 12.873], [2.257, 0.732, 8.73], [4.868, 6.06, 11.312], [8.946, 9.882, 10.408], [7.51, 6.721, 7.998], [4.508, 1.939, 8.133], [8.569, 0.456, 6.61], [3.278, 6.114, 11.712], [10.334, 8.366, 12.524], [5.689, 4.797, 7.525], [8.893, 2.816, 19.109], [2.621, 10.382, 6.216], [6.006, 6.187, 8.297], [9.541, 4.578, 6.62], [8.461, 1.982, 7.125], [0.106, 9.937, 12.987], [5.442, 6.124, 9.803], [9.43, 8.508, 11.176], [9.264, 9.726, 7.399], [8.583, 2.76, 15.529], [9.193, 7.636, 17.142], [1.624, 3.633, 7.225], [2.108, 0.51, 11.793], [0.532, 0.677, 11.996], [5.227, 0.574, 5.964], [7.71, 0.096, 11.112], [0.638, 4.596, 6.361], [5.628, 5.057, 18.609], [5.017, 7.252, 7.576], [3.589, 2.589, 12.453], [1.946, 6.134, 12.654], [9.304, 4.631, 8.254], [4.519, 5.859, 5.427], [5.155, 7.275, 5.95], [0.322, 10.137, 7.444], [6.586, 6.269, 14.193], [8.56, 1.766, 14.29], [6.736, 7.377, 5.566], [1.171, 7.481, 12.18], [4.384, 8.617, 5.529], [4.37, 9.854, 8.075], [1.192, 4.673, 12.392], [9.818, 3.624, 10.691], [10.367, 3.708, 12.198], [8.979, 3.137, 6.103], [9.678, 7.555, 13.735], [10.008, 3.449, 9.138], [0.326, 2.182, 12.62], [9.19, 4.348, 13.052], [3.653, 2.851, 23.053], [1.795, 6.689, 20.376], [8.896, 1.44, 22.567], [3.655, 1.479, 24.527], [1.905, 3.969, 22.75], [0.273, 5.412, 19.973], [0.154, 2.854, 23.048], [7.234, 7.877, 20.841], [5.158, 1.327, 20.534], [3.867, 6.526, 16.665], [5.401, 1.44, 22.567], [3.65, 6.739, 24.498], [5.489, 2.56, 18.971], [4.042, 3.69, 16.794], [7.133, 2.374, 20.93], [1.908, 9.226, 22.739], [5.315, 6.438, 20.365], [8.522, 5.248, 18.697], [7.153, 4.299, 24.571], [10.352, 6.536, 16.73], [3.65, 4.297, 24.573], [0.156, 8.109, 23.019], [5.401, 5.447, 24.136], [8.902, 3.966, 22.756], [4.89, 9.679, 16.936], [3.659, 9.535, 24.557], [8.906, 0.184, 24.144], [9.543, 0.34, 17.616], [5.401, 3.967, 22.761], [0.155, 4.299, 24.566], [7.156, 8.105, 23.023], [3.866, 3.808, 18.824], [0.152, 6.739, 24.491], [5.399, 6.694, 22.545], [3.654, 2.736, 20.804], [8.961, 6.499, 20.371], [5.41, 9.224, 22.742], [1.905, 6.699, 22.54], [2.587, 0.654, 18.06], [7.083, 5.286, 20.792], [7.15, 1.481, 24.528], [0.157, 9.536, 24.557], [0.155, 1.48, 24.518], [9.106, 1.467, 20.518], [3.657, 8.106, 23.02], [7.15, 6.739, 24.499], [7.156, 3.869, 19.398], [1.97, 7.445, 18.496], [8.35, 0.015, 19.386], [0.118, 7.766, 20.92], [8.897, 6.695, 22.541], [7.16, 9.536, 24.562], [3.647, 7.831, 20.837], [3.518, 5.41, 20.056], [0.215, 0.62, 19.397], [1.905, 5.447, 24.129], [1.736, 4.834, 16.699], [7.15, 2.853, 23.054], [0.237, 2.575, 21.018], [7.083, 8.957, 19.079], [8.903, 5.447, 24.132], [8.521, 1.833, 16.848], [5.633, 10.182, 19.603], [5.408, 0.185, 24.146], [1.909, 1.442, 22.565], [1.993, 6.968, 16.316], [8.905, 9.224, 22.74], [1.908, 0.185, 24.143], [9.81, 9.084, 16.759], [1.851, 1.569, 20.178], [3.97, 9.87, 15.048], [3.349, 0.224, 20.473], [6.14, 10.138, 16.5], [0.681, 1.324, 16.796], [7.432, 3.969, 15.663], [4.742, 8.142, 14.432], [8.848, 7.799, 18.752], [5.49, 7.683, 18.821], [7.085, 0.528, 13.194], [2.009, 1.008, 16.867], [2.457, 8.867, 15.939], [8.855, 5.786, 14.654], [7.866, 7.03, 16.428], [3.579, 9.158, 18.756], [10.459, 4.18, 18.014], [1.93, 3.136, 18.861], [5.955, 0.279, 15.313], [2.459, 3.531, 15.161], [5.593, 5.417, 16.152], [4.408, 4.236, 14.258], [2.061, 6.078, 14.315], [7.264, 9.839, 17.178], [5.552, 7.317, 12.039], [6.118, 2.484, 13.038], [2.793, 1.204, 15.702]]}, "structure_after_r2SCAN": {"cell_angstrom": [10.5, 10.5, 30.0], "elements": "Si O Si Si Si O O Si O O Si O O O O O Si O Si O O O O Si O Si Si O O O O Si O O O Si Si Si O O O Si Si Si Si O Si O O O O O O Si O O Si O O O O O O O O O Si O O Si O O Hf Hf O O O O Hf O Hf O O O O O O O Hf O O O O Hf Hf O O O Hf Hf O O Hf Hf O O O Hf O O O O O O O Hf Hf O Hf O O O O O O O O Hf O Hf O Hf Hf O O Hf O Hf O Hf O Hf Hf O B O O O O O Th B O Th O Th Th O O Th Th O O O O O O", "tags": "00010100000110000111010101100011010000111011011010101100001101001110101121222121112211121121222212212221221122112221221111221112121121122122111111111111111111111111111", "positions_angstrom": [[4.517, 4.554, 6.418], [3.075, 4.313, 7.112], [4.161, 9.939, 6.435], [5.999, 7.393, 13.671], [8.043, 7.101, 6.501], [4.285, 0.684, 10.496], [4.951, 3.144, 5.762], [3.866, 0.668, 8.916], [1.1, 3.578, 8.778], [8.564, 9.489, 8.867], [5.426, 1.963, 6.779], [10.14, 0.352, 10.674], [9.992, 3.416, 15.534], [9.339, 2.092, 8.506], [1.422, 2.11, 6.671], [8.844, 5.83, 5.904], [1.598, 0.598, 7.252], [7.055, 8.575, 13.809], [3.594, 0.794, 11.968], [4.303, -0.074, 13.143], [9.036, 8.365, 6.563], [5.273, 4.339, 11.682], [6.899, 2.22, 7.344], [4.968, 3.267, 12.825], [2.257, 0.732, 8.73], [4.958, 5.879, 11.311], [8.941, 9.725, 10.428], [7.51, 6.721, 7.998], [4.508, 1.939, 8.133], [8.569, 0.456, 6.61], [3.393, 6.073, 11.727], [10.377, 8.196, 12.494], [5.689, 4.797, 7.525], [9.074, 1.816, 19.032], [2.621, 10.382, 6.216], [6.006, 6.187, 8.297], [9.541, 4.578, 6.62], [8.461, 1.982, 7.125], [0.124, 9.766, 12.996], [5.466, 6.077, 9.802], [9.543, 8.348, 11.103], [9.264, 9.726, 7.399], [8.625, 2.492, 15.363], [9.437, 7.223, 17.23], [1.624, 3.633, 7.225], [2.084, 0.324, 11.757], [0.516, 0.534, 12.017], [5.227, 0.574, 5.964], [7.64, -0.27, 11.19], [0.638, 4.596, 6.361], [5.792, 4.184, 18.663], [5.017, 7.252, 7.576], [3.576, 2.363, 12.541], [2.02, 5.971, 12.586], [9.304, 4.631, 8.254], [4.519, 5.859, 5.427], [5.155, 7.275, 5.95], [0.322, 10.137, 7.444], [6.551, 6.073, 14.483], [8.579, 1.454, 14.161], [6.736, 7.377, 5.566], [1.252, 7.353, 12.207], [4.384, 8.617, 5.529], [4.37, 9.854, 8.075], [1.295, 4.554, 12.148], [9.792, 3.498, 10.694], [10.47, 3.593, 12.144], [8.979, 3.137, 6.103], [9.649, 7.348, 13.642], [10.008, 3.449, 9.138], [0.417, 2.072, 12.618], [9.35, 4.274, 13.046], [3.811, 1.932, 22.975], [1.965, 5.845, 20.279], [9.054, 0.521, 22.49], [3.813, 0.56, 24.45], [2.064, 3.05, 22.673], [0.431, 4.6, 19.804], [0.312, 1.936, 22.971], [7.307, 6.981, 20.626], [5.336, 0.396, 20.425], [3.925, 6.062, 16.548], [5.56, 0.522, 22.489], [3.809, 5.82, 24.421], [5.651, 1.66, 18.881], [4.143, 3.153, 16.785], [7.292, 1.475, 20.862], [2.066, 8.307, 22.661], [5.529, 5.629, 20.27], [8.652, 4.378, 18.585], [7.312, 3.381, 24.494], [10.416, 6.165, 16.493], [3.808, 3.378, 24.496], [0.314, 7.19, 22.942], [5.56, 4.528, 24.059], [9.06, 3.047, 22.679], [5.072, 9.05, 16.82], [3.817, 8.616, 24.48], [9.064, -0.734, 24.067], [9.35, -0.039, 17.59], [5.559, 3.048, 22.684], [0.314, 3.38, 24.488], [7.314, 7.187, 22.946], [4.02, 2.953, 18.823], [0.311, 5.82, 24.413], [5.557, 5.775, 22.467], [3.835, 1.833, 20.732], [9.137, 5.641, 20.284], [5.569, 8.305, 22.664], [2.064, 5.78, 22.463], [2.592, -0.028, 17.974], [7.294, 4.374, 20.741], [7.309, 0.562, 24.451], [0.316, 8.618, 24.48], [0.313, 0.561, 24.441], [9.275, 0.499, 20.492], [3.816, 7.188, 22.943], [7.309, 5.82, 24.422], [7.34, 2.962, 19.342], [2.067, 6.752, 18.459], [8.397, -0.859, 19.334], [0.296, 6.873, 20.901], [9.056, 5.776, 22.464], [7.318, 8.617, 24.485], [3.838, 6.977, 20.729], [3.665, 4.567, 19.985], [0.305, -0.234, 19.33], [2.063, 4.528, 24.052], [1.771, 4.311, 16.61], [7.309, 1.934, 22.977], [0.381, 1.687, 20.956], [7.228, 8.053, 18.715], [9.061, 4.528, 24.054], [8.548, 1.652, 16.741], [5.789, 9.215, 19.493], [5.566, -0.734, 24.068], [2.067, 0.524, 22.488], [2.049, 6.456, 16.2], [9.064, 8.305, 22.662], [2.067, -0.734, 24.066], [9.91, 8.712, 16.874], [1.961, 0.726, 20.025], [3.948, 9.506, 15.074], [3.491, -0.629, 20.29], [6.178, 9.827, 16.451], [0.642, 0.935, 16.907], [7.476, 3.692, 15.463], [4.554, 7.848, 14.236], [9.217, 7.083, 18.842], [5.621, 6.764, 18.581], [6.966, 0.236, 13.21], [1.947, 0.481, 16.88], [2.545, 8.393, 16.067], [8.856, 5.601, 14.655], [7.896, 6.879, 16.772], [3.712, 8.354, 18.582], [10.571, 3.328, 17.862], [2.073, 2.389, 18.807], [5.816, 0.112, 15.389], [2.638, 3.083, 15.086], [5.707, 4.953, 16.364], [4.536, 3.952, 14.26], [2.093, 5.774, 14.229], [7.353, 9.65, 17.089], [5.851, 6.934, 12.128], [6.162, 2.253, 12.897], [2.673, 0.732, 15.687]]}, "run_times": ["melt and quench of 2 cells with the learned potential PET-MAD, 64 runs (167 atoms): 2,367 to 5,486 s each on 4 vCPUs (AMD EPYC, Intel Xeon).", "r²SCAN relaxation, 128 runs (167 atoms): 151 to 1,305 s each on 16 vCPUs (AMD EPYC, Intel Xeon).", "HSE06 single point, 4 runs (167 atoms): 779 to 1,494 s each on 16 vCPUs (AMD EPYC, Intel Xeon)."]}